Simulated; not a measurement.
{"formula": "NiPtZnAl", "space_group": "F-43m", "property": "relaxed structure and formation energy", "method": {"name": "r²SCAN", "program": "our DFT code", "known_error": "On alloys and other crystals with few anions or none in our tests, it missed measured formation enthalpies by 0.05 eV per atom and volumes by 1.5% on average. Its competing phases and elements may have used any of our builds. Put on one zero, their energies agreed within 0.13 meV per atom in nine of ten, but about one magnetic run in fifty ended in another state."}, "notes": ["A learned potential took the relaxation's first steps, and DFT finished it. No distortion of lower symmetry was looked for, except any that an order of spins or orbitals brings, so the crystal may be unstable against one.", "The values with spin–orbit coupling rest on a further run, with no atom moved. All the others leave it out. In our tests on six compounds, our DFT code and VASP differed by 0.01 eV per atom on average in the coupling's effect on the formation energy.", "The hull is built from a list of measured and predicted phases of these elements, in the same method. Most of those were relaxed by a learned potential and then loosely by DFT, which in a few left the potential's cell as it was.", "In our tests the cohesive energies of 22 transition metals missed by 0.4 eV per atom on average, and a compound carries its elements' errors in proportion.", "The states at the Fermi level are averaged over about 0.1 eV.", "Our list of phases has no other structure of this formula, so none was compared."], "values": {"formation_energy_eV_per_atom": -0.651, "energy_above_hull_meV_per_atom": 31, "cohesive_energy_eV_per_atom": 4.5, "band_gap_eV": 0.0, "states_at_fermi_level_per_eV_per_atom": 0.44, "unenhanced_sommerfeld_coefficient_mJ_per_K2_per_mol_of_atoms": 1.04, "density_g_per_cm3": 10.99, "volume_Å3_per_atom": 13.07, "magnetic_order": "none", "formation_energy_with_spin_orbit_eV_per_atom": -0.637, "band_gap_with_spin_orbit_eV": 0.0, "states_at_fermi_level_with_spin_orbit_per_eV_per_atom": 0.45, "dimensions_of_bonding": 3, "is_polar": false, "nearest_neighbours_Å": {"Ni–Al": 2.57, "Ni–Zn": 2.57, "Pt–Zn": 2.57}, "neighbours": {"Ni": "4 Zn at 2.57 Å, 4 Al at 2.57 Å and 6 Pt at 2.97 Å", "Pt": "4 Zn at 2.57 Å, 4 Al at 2.57 Å and 6 Ni at 2.97 Å", "Zn": "4 Pt at 2.57 Å, 4 Ni at 2.57 Å and 6 Al at 2.97 Å", "Al": "4 Ni at 2.57 Å, 4 Pt at 2.57 Å and 6 Zn at 2.97 Å"}, "lowest_mixture_of_other_formulas": [{"formula": "PtAl", "space_group": "P2_13", "share_of_atoms": 0.5, "formation_energy_eV_per_atom": -1.11, "structure_is_from": "the Materials Project"}, {"formula": "NiZn", "space_group": "P4/mmm", "share_of_atoms": 0.5, "formation_energy_eV_per_atom": -0.254, "structure_is_from": "the Materials Project"}], "energy_above_that_mixture_meV_per_atom": 31}, "structure": {"cell": {"a": 5.936}, "sites": [["Ni", "4a", 0, 0, 0], ["Pt", "4b", 0.5, 0.5, 0.5], ["Zn", "4c", 0.25, 0.25, 0.25], ["Al", "4d", 0.75, 0.75, 0.75]], "relaxed_in": "r²SCAN", "before_relaxation": {"source": "a calculated one from the Alexandria database", "space_group": "F-43m", "cell": {"a": 5.997}, "sites": [["Ni", "4a", 0, 0, 0], ["Pt", "4b", 0.5, 0.5, 0.5], ["Zn", "4c", 0.25, 0.25, 0.25], ["Al", "4d", 0.75, 0.75, 0.75]]}}, "notes_on_the_results": {"notes": ["The formation energy is relative to ferromagnetic fcc Ni, fcc Pt, hcp Zn and fcc Al.", "No lower state came from starting with parallel or opposed spins. The first, coarse run had moments, which died in the relaxation."]}, "run_times": {"relaxation_and_ground_state": ["The learned potential PET-OMat, first guess at the structure, which DFT may not use (4 atoms): 10 s on 4 vCPUs (AMD EPYC).", "Our DFT code, r²SCAN single point, 8 runs: from 5 s (4 atoms, 9×9×9 k-mesh, light settings) to 20 s (8 atoms, 432 k-points, spin-polarised, light settings) on 4 vCPUs (AMD EPYC), summing to 75 s.", "Our DFT code, r²SCAN relaxation, 3 runs (4 atoms): from 10 s (9×9×9 k-mesh, spin-polarised, 5 steps) to 15 s (16×16×16 k-mesh, 4 steps) on 4 vCPUs (AMD EPYC), summing to 38 s.", "Our DFT code, r²SCAN single point with band energies (4 atoms, 1,024 k-points, bands at 145 k-points): 9 s on 4 vCPUs (AMD EPYC).", "Our DFT code, r²SCAN single point with density of states (4 atoms, 14×14×14 k-mesh): 12 s on 4 vCPUs (AMD EPYC).", "Our DFT code, r²SCAN+SOC single point with density of states (4 atoms, 14×14×14 k-mesh): 10 s on 16 vCPUs (AMD EPYC).", "Together these used 12 vCPU-minutes."]}}